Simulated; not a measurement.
{"formula": "Cu8Ga2Si", "space_group": "C2/m", "property": "Bader charges", "method": {"name": "r²SCAN, with Bader's analysis of the density", "program": "our DFT code", "known_error": "In our tests on over 100 crystals, our DFT code's and VASP's mean charges of an element differed by 0.01 e in the median, and by about 0.3 e at most, in perchlorates, where our DFT code's match a calculation with all the electrons."}, "notes": ["Sites are numbered by element in the order of the structure's list, and are given only where an element's atoms differ by 0.05 e or more.", "A Bader charge is not an oxidation state: in a salt it's usually smaller, and in an alloy it also counts how the atoms share the space.", "Our own script averages the atoms' charges, and gives any maximum of the density on a bond between two like atoms of a non-metal or metalloid to those atoms.", "Electrons between the atoms, as in an electride, count as an atom's unless the density has a maximum there."], "values": {"mean_charges_e": {"Cu": -0.05, "Ga": 0.2, "Si": 0.03}, "charges_of_unlike_sites_e": {"Cu1": -0.06, "Cu2": -0.07, "Cu3": -0.06, "Cu4": -0.02}, "mean_basin_volumes_Å3": {"Cu": 11.7, "Ga": 13.0, "Si": 13.4}}, "structure": {"cell": {"a": 13.006, "b": 3.686, "c": 5.766, "beta": 106.36}, "sites": [["Cu", "4i", 0.0892, 0, 0.4429], ["Cu", "4i", 0.1769, 0, 0.9129], ["Cu", "4i", 0.3624, 0, 0.8173], ["Cu", "4i", 0.4582, 0, 0.2686], ["Ga", "4i", 0.2806, 0, 0.3536], ["Si", "2a", 0, 0, 0]], "relaxed_in": "r²SCAN", "starting_structure": "a calculated one from the Alexandria database"}, "ground_state": {"method": "r²SCAN", "program": "our DFT code", "energy_above_hull_meV_per_atom": 33, "magnetic_order": "none"}, "run_times": {"this_property": ["Our DFT code, r²SCAN single point with Bader charges (11 atoms, 768 k-points): 33 s on 16 vCPUs (AMD EPYC)."]}}